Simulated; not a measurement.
{"formula": "ScCo2B2", "space_group": "I4/mmm", "property": "electric field gradients and quadrupole couplings", "method": {"name": "r²SCAN", "program": "dft", "known_error": "In our tests on 74 crystals, 83 quadrupole couplings of various elements lay typically 10% from the measured ones, and within 25% four times in five, though small ones can be far off."}, "notes": ["The gradients are for atoms at rest. Vzz is the tensor's principal value of largest size. A coupling is the size of eQVzz/h, for the isotope's tabulated quadrupole moment Q (Stone, IAEA, INDC(NDS)-0833, 2021)."], "caution": "Some of these results are doubtful; see the notes after them.", "structure": {"cell": {"a": 3.46, "c": 8.437}, "sites": [["Sc", "2a", 0, 0, 0], ["Co", "4d", 0, 0.5, 0.25], ["B", "4e", 0, 0, 0.3749]], "relaxed_in": "r²SCAN", "starting_structure": "a calculated one, made by putting other elements into a structure from the Materials Project or the Crystallography Open Database and relaxing it with the learned potential PET-OMat"}, "values": {"sites": {"Sc": {"Vzz_1e21_V_per_m2": -4.27, "asymmetry": 0.0, "isotope": "45Sc", "quadrupole_coupling_size_MHz": 22.7, "highest_NQR_line_MHz": 4.87}, "Co": {"Vzz_1e21_V_per_m2": 2.21, "asymmetry": 0.0, "isotope": "59Co", "quadrupole_coupling_size_MHz": 22.5, "highest_NQR_line_MHz": 4.81}, "B": {"Vzz_1e21_V_per_m2": 0.61, "asymmetry": 0.0, "Vzz_axis": "along c (towards a neighbouring B)", "isotope": "11B", "quadrupole_coupling_size_MHz": 0.599, "highest_NQR_line_MHz": 0.3}}}, "ground_state": {"method": "r²SCAN", "program": "dft", "energy_above_hull_meV_per_atom": 0, "magnetic_order": "none"}, "notes_on_the_results": {"notes": ["By Löwdin's projections, B's p orbital along the axis of Vzz holds 0.86 electrons, and the two across it 0.96 each on average. These counts move charge from anions to cations, so they compare only between sites with like neighbours, and to about 0.03 electron. In our tests an imbalance of under 0.2 electron followed the gradient poorly.", "At Sc and Co, a coarser mesh of k-points may change the gradient by up to a quarter, or by 0.04 × 10²¹ V/m² where it is small."]}, "run_times": {"this_property": ["r²SCAN single point with electric field gradients, 2 runs (5 atoms): 22 s (3,888 k-points) and 24 s (7,776 k-points) on 4 vCPUs (AMD EPYC).", "r²SCAN single point (5 atoms, 1,600 k-points): 16 s on 4 vCPUs (AMD EPYC).", "Together these used 4.1 vCPU-minutes."]}}